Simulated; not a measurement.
{"formula": "ZrNiGe", "space_group": "Pnma", "property": "electric field gradients and quadrupole couplings", "method": {"name": "r²SCAN", "program": "our DFT code", "known_error": "In our tests on 74 crystals, 83 quadrupole couplings of various elements lay typically 10% from the measured ones, and within 25% four times in five, though small ones can be far off."}, "notes": ["The gradients are for atoms at rest. Vzz is the tensor's principal value of largest size. A coupling is the size of eQVzz/h, for the isotope's tabulated quadrupole moment Q (Stone, IAEA, INDC(NDS)-0833, 2021).", "The gradient at Ni is less sure than the known error says. In our repeats of gradients over 0.3 × 10²¹ V/m² that passed our other checks, our DFT code's and VASP's sizes differed by over a quarter at 17 of 48 sites of Ni and 12 of 44 of Ir, against 4% of all others."], "caution": "Some of these results are doubtful; see the notes after them.", "structure": {"cell": {"a": 6.56, "b": 3.879, "c": 7.328}, "sites": [["Zr", "4c", 0.0165, 0.25, 0.1914], ["Ni", "4c", 0.1395, 0.25, 0.5625], ["Ge", "4c", 0.2676, 0.25, 0.8873]], "relaxed_in": "r²SCAN", "starting_structure": "a calculated one from the Materials Project"}, "values": {"sites": {"Zr": {"Vzz_1e21_V_per_m2": -3.85, "asymmetry": 0.13, "isotope": "91Zr", "quadrupole_coupling_size_MHz": 16.4, "highest_NQR_line_MHz": 4.9}, "Ni": {"Vzz_1e21_V_per_m2": 1.96, "asymmetry": 0.95, "isotope": "61Ni", "quadrupole_coupling_size_MHz": 7.69, "highest_NQR_line_MHz": 4.38}, "Ge": {"Vzz_1e21_V_per_m2": 6.27, "asymmetry": 0.06, "Vzz_axis": "at 54° to its shortest bond (to Ni)", "isotope": "73Ge", "quadrupole_coupling_size_MHz": 29.7, "highest_NQR_line_MHz": 4.96}}}, "ground_state": {"method": "r²SCAN", "program": "our DFT code", "energy_above_hull_meV_per_atom": 33, "magnetic_order": "none"}, "notes_on_the_results": {"notes": ["Among the atoms of Ge, Vzz lies along 2 different directions.", "By Löwdin's projections, Ge's p orbital along the axis of Vzz holds 1.09 electrons, and the two across it 1.14 each on average. These counts move charge from anions to cations, so they compare only between sites with like neighbours, and to about 0.03 electron. In our tests an imbalance of under 0.2 electron followed the gradient poorly.", "At Zr and Ni, a coarser mesh of k-points may change the gradient by up to a quarter, or by 0.04 × 10²¹ V/m² where it is small.", "Where the asymmetry is near 1, Vzz's sign and axis say little.", "The remaining notes are on the crystal's structure and ground state.", "The crystal lies 33 meV per atom above another structure of this formula, one built by analogy with a form of ZrNiSn, in space group F-43m."]}, "run_times": {"this_property": ["Our DFT code, r²SCAN single point with electric field gradients (12 atoms, 1,008 k-points): 18 s on 16 vCPUs (AMD EPYC).", "Our DFT code, r²SCAN single point with electric field gradients (12 atoms, 480 k-points): 25 s on 4 vCPUs (AMD EPYC).", "Our DFT code, r²SCAN single point (12 atoms, 480 k-points): 41 s on 4 vCPUs (AMD EPYC).", "Together these used 9.2 vCPU-minutes."]}}